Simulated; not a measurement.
{"formula": "Sr2Zn2P3", "space_group": "C2/m", "property": "elastic stiffness", "method": {"name": "r²SCAN, from the stresses under strains of about 1% with the atoms relaxed, at 0 K", "program": "dft", "known_error": "In our tests of r²SCAN on semiconductors and insulators without moments, the bulk modulus was typically 6% from the measured one (167 crystals), and the shear modulus 4%, mostly too high (57)."}, "notes": ["The constants are the independent ones, in Voigt's notation, with x along a and y in the plane of a and b.", "The first three moduli are a polycrystal's, as Hill's means of Reuss's and Voigt's bounds, and they give the sound speeds and the Debye temperature. The hydrostatic bulk modulus is a single crystal's, in the limit of zero pressure. The minimum conductivity is Cahill's estimate of what vibrations alone would carry in the same solid fully disordered, at high temperature, and isn't the crystal's.", "An elastically stable crystal can still have unstable vibrations."], "caution": "The crystal's structure or ground state is in some doubt; see the notes after the results.", "structure": {"cell": {"a": 15.897, "b": 4.145, "c": 11.625, "beta": 126.42}, "sites": [["Sr", "4i", 0.1097, 0, 0.4526], ["Sr", "4i", 0.2307, 0, 0.8341], ["Zn", "4i", 0.0886, 0, 0.1479], ["Zn", "4i", 0.4618, 0, 0.185], ["P", "4i", 0.1078, 0, 0.9554], ["P", "4i", 0.3525, 0, 0.7106], ["P", "4i", 0.4317, 0, 0.3826]], "relaxed_in": "r²SCAN", "starting_structure": "a calculated one from the Alexandria database"}, "values": {"bulk_modulus_GPa": 61.7, "shear_modulus_GPa": 43.2, "young_modulus_GPa": 105, "poisson_ratio": 0.22, "elastically_stable": true, "elastic_constants_GPa": {"C11": 127, "C12": 27.0, "C13": 29.9, "C22": 130, "C23": 38.3, "C33": 110, "C44": 49.1, "C55": 43.6, "C66": 35.8, "C15": -6.3, "C25": 3.2, "C35": -5.0, "C46": -3.5}, "density_g_per_cm3": 4.3, "hydrostatic_bulk_modulus_GPa": 61.5, "bulk_modulus_bounds_GPa": [61.5, 61.9], "shear_modulus_bounds_GPa": [42.7, 43.8], "universal_anisotropy_index": 0.14, "bulk_over_shear_modulus": 1.43, "young_moduli_along_x_y_z_GPa": [116, 113, 94.4], "linear_compressibilities_along_x_y_z_per_TPa": [5.5, 4.77, 5.97], "longitudinal_sound_speed_km_per_s": 5.27, "transverse_sound_speed_km_per_s": 3.17, "mean_sound_speed_km_per_s": 3.51, "debye_temperature_K": 373, "minimum_lattice_thermal_conductivity_W_per_m_K": 0.82}, "ground_state": {"method": "r²SCAN", "program": "dft", "energy_above_hull_meV_per_atom": 2, "magnetic_order": "none"}, "notes_on_the_results": {"notes": ["The remaining notes are on the crystal's structure and ground state.", "In r²SCAN, a gap as narrow as this crystal's is often half the real one, or less."]}, "run_times": {"this_property": ["r²SCAN relaxation in a fixed cell for the elastic constants, 9 runs (14 atoms, 180 k-points): from 17 s (2 steps) to 40 s (4 steps) on 16 vCPUs (AMD EPYC), summing to 4.5 min."]}}